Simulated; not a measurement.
{"material": "YB₁₂ on GaN(0001)", "family": "contacts to nitride semiconductors", "design": {"semiconductor": "GaN", "face": "(0001)", "contact": "YB12"}, "name": "YB₁₂ on GaN(0001)", "semiconductor": "GaN", "semiconductor_face": "(0001)", "contact": "YB12", "contact_structure": "relaxed from COD 2310102", "contact_space_group": "Fm-3m", "spin": "none, so any magnetic order is left out", "terminating_element": null, "segregated_element": null, "method": "Periodic cells of alternating semiconductor and contact, each with two interfaces and its own orientation of the contact, which takes the strain. The learned potential PET-MAD chose each cell's endings and arrangement. Our DFT code then relaxed all but the semiconductor's middle in r²SCAN (PAW, 480 eV). A barrier joins r²SCAN's Fermi level to the bulk's HSE06 band edges through the electrostatic potential in that middle, with spin–orbit coupling in the valence edge. It is the named face's, and the interface energy is the mean of that face's and the opposite one's. The interface energy is against the bulk semiconductor and the strained contact, whose strain energy is the learned potential's, at the chemical potentials given, which are in the middle of any range that is left free, and against the pure element for any added atoms. That with no reservoir has each cell at the potentials that favour it least, of those that the two crystals allow. A relaxation has settled once its forces are under 0.12 eV/Å and the next step promises under 0.03 eV, or once they are under 0.35 eV/Å and two steps have gained under 0.03 eV.", "check_against_measurements": {"summary": "This method failed its comparison with measurements on such contacts. Against published electron barriers of 13 contacts on GaN and AlN, it was 1.16 eV off (root mean square), though studies of n-type and p-type layers differ by more than that among themselves. Within one study, the difference between two contacts was 1.00 eV off, which is worse than the 0.42 eV of predicting none. AlGaN₂, BN, most compounds and interface energies are unchecked. That comparison came before the search was made to favour stoichiometric faces, and a rerun of most of its cases was still worse than predicting none. The calculated gaps of GaN and AlN are 3.15 and 5.61 eV, against a measured 3.43 (Liu et al., MRS Proceedings) and 6.02 (Physical Review B 82, 075208, 2010). So these values are this method's, and aren't known to be a real contact's.", "properties": {}}, "notes": ["on this polar face the barrier is rough, as the potential's slope in the semiconductor's middle is followed in a straight line to the face", "every interface is clean and at 0 K; the search lets the outer 3 to 4 Å of each crystal mix, which for a reactive metal can take up most or all of the contact, as that may be only 11 Å thick", "the search is short and can miss the lowest arrangement, and the barriers have no image lowering or band bending", "the k-mesh is shifted to leave out the zone's centre, so states at a band's very edge aren't sampled; a negative barrier means that the Fermi level lies in the band, and its size is rough", "VASP supplied the band edges' small steps from the k-mesh to the true extrema, and the spin–orbit shift", "in choosing the cells, any more or less N than a stoichiometric face has was priced at whichever end of the semiconductor's range of chemical potentials favours it least", "the search could add or remove outer atoms, so the element that meets the contact needn't be the one that usually ends this face"], "caution": "Some of these results are doubtful; see the notes after them.", "electron_barrier_eV": 2.58, "hole_barrier_eV": 0.57, "hse06_band_gap_eV": 3.15, "interface_energy_J_per_m2": 0.5, "interface_energy_with_no_reservoir_J_per_m2": 1.58, "values_are": "means over the cells", "cells_without_a_result": 0, "barrier_standard_error_eV": 0.27, "barrier_standard_error_is": "from the 0.27 eV by which such a contact's cells usually scatter", "chemical_potentials_against_the_elements_eV": {"Ga": -0.65, "N": -0.65, "Y": -1.74, "B": -0.14}, "cells": [{"contact_face": "(111)", "contact_strains_percent": [4.3, 4.3], "area_angstrom2": 26.4, "formula": "B37Ga24N27Y4", "electron_barrier_eV": 2.58, "hole_barrier_eV": 0.57, "interface_energy_J_per_m2": 0.5, "rough_electron_barrier_at_the_opposite_face_eV": 0.34, "depth_of_the_deepest_atom_whose_bonding_differs_from_the_bulks_angstrom": 5.2, "k_mesh": [6, 6, 1], "largest_force_eV_per_angstrom": 0.098, "relaxation_settled": true, "thickest_mixed_layer_angstrom": 1.5, "contact_atoms": 41, "contact_atoms_over_3.6_angstrom_from_the_semiconductors": 20, "structure_from_the_learned_potential": {"lattice_angstrom": [[0.0, 5.523, 0.0], [-4.783, -2.761, 0.0], [-1.571, -1.698, 36.835]], "species": ["B", "B", "B", "B", "B", "B", "B", "B", "B", "B", "B", "B", "N", "N", "N", "Ga", "Ga", "Ga", "N", "N", "N", "Ga", "Ga", "Ga", "N", "N", "N", "Ga", "Ga", "Ga", "N", "N", "N", "Ga", "Ga", "Ga", "N", "N", "N", "Ga", "Ga", "Ga", "N", "N", "N", "Ga", "Ga", "Ga", "N", "N", "N", "Ga", "Ga", "Ga", "Ga", "Ga", "Ga", "N", "N", "N", "Y", "B", "N", "N", "N", "Y", "B", "B", "B", "B", "B", "B", "B", "B", "B", "B", "B", "B", "Y", "B", "B", "B", "B", "B", "B", "B", "B", "B", "B", "B", "B", "Y"], "cartesian_positions_angstrom": [[-4.159, -0.053, -14.913], [-1.053, 1.941, -14.918], [-4.334, -1.889, -14.915], [-3.084, 0.113, -13.523], [-1.735, 2.788, -13.527], [-4.72, 2.618, -13.522], [-1.532, 0.995, -13.378], [-3.273, -1.828, -13.378], [-4.736, 0.835, -13.374], [-3.834, -0.396, -12.118], [-0.92, 2.395, -12.12], [-0.013, 0.762, -12.119], [-3.27, -0.062, -10.73], [-1.491, 2.718, -10.732], [-0.008, 0.107, -10.73], [-3.184, 1.842, -10.196], [-1.591, -0.921, -10.172], [-4.778, -0.92, -9.815], [-3.185, 1.841, -8.196], [-1.591, -0.92, -8.182], [-4.78, -0.92, -7.949], [-4.778, 2.72, -7.456], [-3.15, 0.024, -7.456], [-1.629, 2.782, -7.456], [-3.174, 0.009, -5.512], [0.002, -0.016, -5.512], [-1.607, 2.769, -5.512], [0.002, 1.842, -4.885], [-1.592, -0.92, -4.858], [-3.187, 1.841, -4.857], [0.0, 1.841, -2.917], [-1.594, -0.92, -2.917], [-3.188, 1.841, -2.917], [-3.188, 0.0, -2.277], [0.0, 0.0, -2.277], [-1.594, 2.761, -2.277], [-3.188, 0.0, -0.32], [0.0, 0.0, -0.32], [-1.594, 2.761, -0.32], [0.0, 1.841, 0.32], [-1.594, -0.92, 0.32], [-3.188, 1.841, 0.32], [0.0, 1.841, 2.277], [-1.594, -0.92, 2.277], [-3.188, 1.841, 2.277], [-3.188, 0.0, 2.917], [0.0, 0.0, 2.917], [-1.594, 2.761, 2.917], [-3.172, -0.013, 4.964], [-0.027, -0.002, 4.863], [-1.577, 2.777, 4.926], [0.007, 1.823, 5.672], [-1.57, -0.918, 5.619], [-3.19, 1.857, 5.274], [-4.328, -2.448, 7.808], [-0.917, 2.65, 8.031], [-2.735, 0.058, 8.476], [-1.215, 4.645, 7.666], [-2.738, 1.965, 8.491], [-4.225, -0.914, 9.202], [-3.238, 3.008, 10.675], [-1.566, 0.18, 12.023], [-2.606, -0.848, 12.085], [-0.159, -0.248, 12.05], [-1.918, 1.6, 12.029], [0.03, 2.912, 12.675], [-2.78, -1.607, 13.372], [-4.206, -2.785, 13.359], [-2.483, 2.09, 13.346], [-1.565, 3.819, 14.767], [-3.159, 1.085, 14.759], [0.053, 1.078, 14.75], [-3.166, -0.718, 14.84], [-0.002, 4.721, 14.83], [-1.511, 1.977, 14.819], [-3.687, 1.982, 16.251], [-2.085, 2.906, 16.249], [-3.694, -1.689, 16.251], [-1.56, 0.147, 16.936], [-4.191, 1.054, 17.627], [-1.032, 2.937, 17.625], [-4.246, -0.793, 17.63], [-1.555, 1.988, 19.086], [-3.116, 1.082, 19.079], [0.04, 4.739, 19.093], [0.037, 1.022, 19.089], [-1.596, 3.845, 19.079], [-3.16, -0.777, 19.088], [-0.445, 1.951, 20.538], [-3.689, 0.208, 20.535], [-0.559, 3.792, 20.537], [-3.158, 2.904, 21.278]]}, "structure_relaxed_in_r2scan": {"lattice_angstrom": [[0.0, 5.523, 0.0], [-4.783, -2.761, 0.0], [-1.537, -1.717, 36.906]], "species": ["B", "B", "B", "B", "B", "B", "B", "B", "B", "B", "B", "B", "N", "N", "N", "Ga", "Ga", "Ga", "N", "N", "N", "Ga", "Ga", "Ga", "N", "N", "N", "Ga", "Ga", "Ga", "N", "N", "N", "Ga", "Ga", "Ga", "N", "N", "N", "Ga", "Ga", "Ga", "N", "N", "N", "Ga", "Ga", "Ga", "N", "N", "N", "Ga", "Ga", "Ga", "Ga", "Ga", "Ga", "N", "N", "N", "Y", "B", "N", "N", "N", "Y", "B", "B", "B", "B", "B", "B", "B", "B", "B", "B", "B", "B", "Y", "B", "B", "B", "B", "B", "B", "B", "B", "B", "B", "B", "B", "Y"], "cartesian_positions_angstrom": [[-4.164, -0.045, -14.921], [-1.061, 1.932, -14.92], [-4.326, -1.891, -14.921], [-3.101, 0.113, -13.53], [-1.732, 2.775, -13.528], [-4.724, 2.63, -13.53], [-1.526, 1.004, -13.353], [-3.292, -1.831, -13.351], [-4.737, 0.822, -13.355], [-3.829, -0.404, -12.12], [-0.918, 2.404, -12.119], [-0.021, 0.76, -12.119], [-3.27, -0.068, -10.718], [-1.489, 2.722, -10.717], [-0.013, 0.107, -10.717], [-3.185, 1.841, -10.206], [-1.591, -0.92, -10.167], [-4.779, -0.92, -9.812], [-3.186, 1.841, -8.194], [-1.592, -0.92, -8.172], [-4.78, -0.92, -7.946], [-4.777, 2.719, -7.455], [-3.15, 0.024, -7.455], [-1.63, 2.78, -7.455], [-3.174, 0.009, -5.512], [0.003, -0.016, -5.512], [-1.607, 2.768, -5.512], [0.001, 1.841, -4.88], [-1.593, -0.92, -4.853], [-3.187, 1.841, -4.851], [0.0, 1.841, -2.917], [-1.594, -0.92, -2.917], [-3.188, 1.841, -2.917], [-3.188, 0.0, -2.277], [0.0, 0.0, -2.277], [-1.594, 2.761, -2.277], [-3.188, 0.0, -0.32], [0.0, 0.0, -0.32], [-1.594, 2.761, -0.32], [0.0, 1.841, 0.32], [-1.594, -0.92, 0.32], [-3.188, 1.841, 0.32], [0.0, 1.841, 2.277], [-1.594, -0.92, 2.277], [-3.188, 1.841, 2.277], [-3.188, 0.0, 2.917], [0.0, 0.0, 2.917], [-1.594, 2.761, 2.917], [-3.184, 0.026, 4.963], [-0.05, 0.046, 4.811], [-1.612, 2.82, 4.823], [-0.065, 1.86, 5.576], [-1.546, -0.916, 5.565], [-3.209, 1.942, 5.509], [-3.903, -3.03, 7.755], [-0.76, 2.286, 7.936], [-2.434, -0.26, 8.531], [-0.985, 4.367, 7.698], [-2.415, 1.58, 8.887], [-3.963, -1.311, 8.953], [-3.161, 2.848, 10.638], [-1.519, 0.095, 12.117], [-2.551, -0.946, 12.14], [-0.108, -0.318, 12.116], [-1.878, 1.507, 12.184], [0.067, 2.845, 12.763], [-2.721, -1.681, 13.417], [-4.177, -2.808, 13.406], [-2.477, 2.009, 13.433], [-1.528, 3.769, 14.819], [-3.125, 1.022, 14.827], [0.076, 1.024, 14.805], [-3.133, -0.771, 14.89], [0.036, 4.661, 14.878], [-1.484, 1.934, 14.9], [-3.665, 1.938, 16.303], [-2.054, 2.872, 16.311], [-3.667, -1.726, 16.303], [-1.535, 0.113, 17.031], [-4.175, 1.026, 17.681], [-1.017, 2.892, 17.681], [-4.208, -0.826, 17.673], [-1.553, 1.956, 19.133], [-3.113, 1.06, 19.148], [0.046, 4.729, 19.128], [0.044, 1.004, 19.127], [-1.571, 3.812, 19.146], [-3.136, -0.806, 19.139], [-0.439, 1.937, 20.588], [-3.65, 0.161, 20.598], [-0.506, 3.796, 20.593], [-3.137, 2.875, 21.251]]}}], "notes_on_the_results": {"notes": ["in cell 1 one or more of the contact's atoms have at least four N neighbours, as in their nitride, which the mixed layer's thickness can miss; the barrier is that of this reacted interface", "in cell 1 the two interfaces together hold much more N than the semiconductor's formula gives, as the search could add and remove atoms; a real contact with less N to draw on could have another barrier", "in its cell the two crystals have mixed, so the interface isn't abrupt: the barrier there is that of the mixed layer found, and not of the contact's own crystal and face, and the interface energy includes the heat of that reaction, as far as this thin cell and short search let it go", "the search could add or remove atoms at the chemical potentials given, as if from a reservoir, and the interface energy includes what that gained; had the two crystals been their only source, with pure elements left over, the same cells would give 1.58 J/m², or less if those elements reacted in turn"]}, "run_times": ["structure search with the learned potential PET-MAD (92 atoms): 497 s on 16 vCPUs (AMD EPYC).", "r²SCAN relaxation in our DFT code (92 atoms): 140 s on 16 vCPUs (Intel Xeon).", "r²SCAN single point in our DFT code (92 atoms): 431 s on 16 vCPUs (Intel Xeon)."]}